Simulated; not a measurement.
{"formula": "CuScZrS4", "space_group": "Imma", "property": "surface energy and work function", "of": {"face": "(1 0 1)", "termination": "half a plane of Zr, with Cu at 0.73 Å beneath it as cut"}, "method": {"name": "r²SCAN on a slab", "program": "dft", "known_error": "In our r²SCAN tests, work functions were 0.2 eV too low on average and up to 0.7 (37 faces of 16 crystals), and five elements' mean surface energies within 21% of measurement; compounds' are untested."}, "notes": ["The surface stress is rough: in our test on one face of a metal, it went from 0.8 to 1.9 N/m with the mesh and the thickness.", "The cut leaves half of one plane on each side, and a face that ends in a whole plane can have very different values.", "The cut breaks 6.4 Zr–S (2.56 to 2.58 Å) and 4.3 Cu–S (2.30 Å) bonds per nm², for the two new faces together.", "The slab is bare and stoichiometric. A learned potential (PET-OMat) chose its cut and starting positions, from which r²SCAN relaxed it. A reconstruction may have been missed, and no other thickness was tried.", "The remaining notes are on the crystal's structure and ground state.", "r²SCAN puts Cu's and Ag's filled d levels too high, so such a compound's gap is typically 0.6 to 1.1 eV too narrow, and can close."], "caution": "Some of these results are doubtful; see the notes after them.", "values": {"surface_energy_J_per_m2": 0.94, "work_function_eV": null, "tensile_surface_stress_averaged_over_directions_N_per_m": -0.5, "outer_atoms_move_out_from_slab_middle_A": {"Zr": -0.44}}, "structure": {"cell": {"a": 7.38, "b": 7.361, "c": 10.428}, "sites": [["Cu", "4e", 0, 0.25, 0.6207], ["Sc", "4a", 0, 0, 0], ["Zr", "4c", 0.25, 0.25, 0.25], ["S", "8h", 0, 0.0054, 0.2487], ["S", "8i", 0.2435, 0.25, 0.0048]], "relaxed_in": "r²SCAN", "starting_structure": "a calculated one from the Alexandria database", "slab": {"atoms": 56, "thickness_A": 12.0, "surface_cell": {"a": 7.37, "b": 12.76, "gamma": 90.1}}}, "ground_state": {"method": "r²SCAN", "program": "dft", "energy_above_hull_meV_per_atom": 0, "magnetic_order": "none"}, "notes_on_the_results": {"notes": ["The crystal has next to no gap, but the slab has one of 0.40 eV, and its Fermi level is taken at the middle of that. So its levels are unreliable, and aren't given as values."]}, "run_times": {"this_property": ["The learned potential PET-OMat, first guess at the structure, which DFT may not use (14 atoms): 10 s on 4 vCPUs (AMD EPYC).", "The learned potential PET-OMat, screening and relaxations of candidate slabs, 4 runs (at most 112 atoms): from 47 s (1 face) to 7.4 min (12 faces) on 16 vCPUs, summing to 12 min.", "r²SCAN relaxation in a fixed cell, 4 runs (cell with vacuum): from 35 s (28 atoms, 25 k-points, 5 steps) to 84 s (56 atoms, 15 k-points, 6 steps) on 16 vCPUs (AMD EPYC), summing to 4.2 min.", "r²SCAN single point, 8 runs: from 34 s (28 atoms, 64 k-points, cell with vacuum) to 2.0 min (28 atoms, 440 k-points) on 16 vCPUs (AMD EPYC), summing to 12 min.", "r²SCAN single point with band energies, 4 runs (cell with vacuum): from 44 s (28 atoms, 64 k-points, bands at 16 k-points) to 2.8 min (56 atoms, 32 k-points, bands at 14 k-points) on 16 vCPUs (AMD EPYC), summing to 8.6 min.", "Together these used 9.7 vCPU-hours.", "These runs were for 4 cuts of its faces together."]}}